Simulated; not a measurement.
{"material": "amorphous SiO₂/largely crystalline HfO₂ with an oxide layer of 50% B and 50% Ra", "family": "dipole layers between amorphous silica and largely crystalline hafnia", "design": {"dopant": "Ra", "codopant": "B", "share": 50}, "added_cations_1e14_per_cm2": {"B": 3.63, "Ra": 3.63}, "method": "Learned potentials made this structure. NEP89 quenched the two films, and PET-MAD relaxed them, and then, with every mass set to 25 u, melted the middle of the stack at 5000 K, held it at 3200 K for 4.5 ps, cooled it to 1400 K in 9 ps and then to 100 K, and relaxed it. r²SCAN at 500 eV (PAW, Γ point, dipole correction) then relaxed it for up to 12 steps, towards 0.12 eV/Å. Atoms tagged 0 stayed where the potentials put them, and those tagged 2 moved as one body. The undoped stacks' and crystalline oxides' values were calculated beforehand in the DFT code, with the same PAW files. A threshold shift is the vacuum step of a blank, which is the same stack with a layer of HfO₂, less this stack's.", "check_against_measurements": "This method missed its check: for six elements, differences between mean shifts were 0.32 V off, where 0.25 was allowed and predicting no change gives 0.44. That supports a large change's direction, and not its size. The other quantities are unchecked. No measured shift was compared for B. No measured shift was compared for Ra.", "limits": "There is no silicon channel, gate metal or fixed charge, and the layer was put at the interface by hand. The potentials have no explicit long-range electrostatics. PET-MAD's energies favour large dipoles more than r²SCAN's do, so it probably exaggerates differences between layers. The slab's free faces can set its gap. The melt's height is fixed by an assumed volume for each oxide, which the added thickness mostly repeats.", "note": "This is one small glass. Its step scatters from glass to glass by 0.6 to 1.2 V, depending on the layer, so only the mean of many is a prediction. A state's shares are as the DFT code divides it among the atoms, and another division would give other shares.", "zero_of_the_shifts": "The blank only adds HfO₂ to HfO₂, which should shift nothing, yet its vacuum step lies 0.26 ± 0.05 V from that of the stack with no layer, for an unknown cause. So the zero of these shifts is unsure by about that much, and those from the blank were mostly more negative than the measured ones.", "threshold_shift_of_all_cells_V": {"mean": -0.933, "standard_error": 0.08, "cells": 128, "mean_from_the_stack_with_no_layer": -0.669}, "r2SCAN": {"vacuum_step_hafnia_less_silica_eV": -0.071, "slab_gap_eV": 3.751, "highest_filled_state_shares": {"O": 0.93, "Si": 0.0, "Hf": 0.02, "B": 0.02, "Ra": 0.04}, "lowest_empty_state_shares": {"O": 0.71, "Si": 0.24, "Hf": 0.01, "B": 0.01, "Ra": 0.03}, "threshold_shift_V": -1.159, "largest_force_left_eV_per_angstrom": 0.106, "dopants": {"B": {"effective_coordination_number": 2.91, "oxygen_bond_angstrom": 1.385, "share_of_its_oxygens_on_Si": 0.09, "share_of_its_oxygens_on_Hf": 0.64}, "Ra": {"effective_coordination_number": 6.56, "oxygen_bond_angstrom": 2.829, "share_of_its_oxygens_on_Si": 0.14, "share_of_its_oxygens_on_Hf": 0.71}}, "Si_O_Si_bridges": 47, "oxygens_on_one_Si": 2, "O_O_bonds": 0}, "structure_from_the_learned_potentials": {"cell_angstrom": [10.5, 10.5, 30.0], "elements": "O Si O O Si Si O O O O O Si O Si O Si O O Si O O O O Si Si O Si O Si O Si O O O Si Si O O Si O O O Si O Si O Si Si Si O O O Si Si O O O Si O O O O O O O Si O O O O O O O O O Hf Hf O O O O O O O O Hf O O O O O O O Hf O O O O O O Hf Hf O O O O Hf O Hf Hf O O O Hf Hf O O O O Hf O O O Hf O Hf O O O Hf Hf Hf O Hf O Hf O Hf Hf Hf Hf O O Hf O O O B O O Ra Ra O B O Ra Ra O O B B O", "tags": "100000110010011000101101101111001010101110010001001100001110001000001010212211122222122112221212211112211111122111121221112122222222221111221111111111111111111111", "positions_angstrom": [[8.566, 9.297, 9.878], [5.124, 1.172, 6.508], [5.323, 3.706, 8.846], [8.865, 1.651, 6.211], [7.66, 2.62, 6.73], [10.136, 1.412, 7.181], [7.869, 1.859, 12.813], [3.98, 0.309, 10.804], [8.237, 4.099, 6.477], [4.528, 6.225, 8.852], [0.675, 9.373, 14.955], [8.641, 9.618, 8.338], [7.549, 8.554, 5.486], [2.667, 0.633, 11.756], [2.786, 2.233, 12.058], [0.167, 6.698, 8.872], [8.772, 8.165, 7.636], [3.753, 8.69, 9.313], [2.995, 10.058, 9.677], [9.89, 0.076, 8.059], [9.619, 4.1, 10.611], [6.221, 4.351, 17.025], [0.75, 8.021, 8.076], [9.736, 7.44, 11.843], [0.657, 9.893, 13.419], [2.434, 0.303, 8.371], [7.377, 8.81, 10.852], [8.141, 7.77, 11.837], [2.18, 3.394, 11.076], [3.243, 4.161, 10.155], [5.025, 7.752, 8.896], [9.002, 6.321, 5.667], [6.35, 1.954, 10.583], [10.246, 2.674, 8.209], [9.236, 2.054, 13.695], [6.013, 2.256, 9.043], [10.164, 0.696, 13.385], [3.163, 4.462, 7.448], [10.021, 2.683, 9.848], [1.406, 4.546, 11.914], [7.083, 10.223, 11.592], [3.552, 1.296, 6.127], [1.809, 5.321, 7.146], [2.194, 10.435, 13.161], [9.44, 5.14, 6.696], [1.423, 5.681, 8.699], [2.34, 0.419, 6.762], [10.292, 4.541, 12.049], [8.935, 7.883, 6.027], [7.305, 10.165, 7.613], [1.712, 10.235, 10.715], [8.975, 2.256, 15.238], [4.047, 4.688, 8.84], [1.264, 8.144, 6.526], [5.156, 1.198, 8.146], [0.493, 4.634, 6.426], [6.171, 8.082, 10.043], [7.609, 1.257, 11.336], [8.992, 1.554, 10.468], [9.471, 5.82, 8.173], [0.996, 1.225, 6.356], [10.416, 8.448, 5.623], [9.837, 5.999, 12.623], [2.024, 6.709, 6.28], [6.22, 2.295, 6.018], [6.49, 9.203, 6.565], [7.465, 2.416, 8.334], [5.609, 8.139, 7.42], [10.344, 7.128, 10.378], [2.268, 9.375, 6.239], [1.067, 2.49, 10.307], [5.518, 10.246, 5.83], [4.366, 4.969, 24.464], [0.188, 4.96, 20.807], [6.85, 10.218, 22.696], [8.325, 3.219, 24.083], [9.232, 6.593, 20.292], [5.533, 6.688, 18.878], [8.116, 4.876, 20.761], [1.6, 3.215, 22.698], [4.368, 8.467, 24.461], [6.848, 3.22, 22.701], [9.573, 3.227, 22.496], [4.368, 1.468, 24.461], [2.902, 8.447, 20.637], [5.736, 4.969, 22.991], [4.326, 10.22, 22.504], [7.906, 8.23, 17.133], [7.806, 10.376, 18.757], [1.601, 6.715, 22.7], [1.926, 1.463, 24.511], [9.62, 1.471, 24.45], [5.243, 3.196, 18.958], [0.487, 4.966, 22.983], [0.006, 10.332, 18.812], [7.18, 8.47, 24.512], [1.925, 4.963, 24.513], [8.16, 1.453, 20.664], [2.736, 6.791, 18.765], [2.889, 1.628, 20.362], [1.339, 1.359, 19.1], [0.49, 8.464, 22.98], [4.322, 6.721, 22.505], [5.412, 4.994, 20.869], [8.152, 6.07, 18.592], [0.195, 1.45, 20.839], [6.662, 1.521, 19.174], [4.222, 3.109, 16.433], [6.603, 8.595, 18.819], [0.491, 1.465, 22.98], [7.181, 1.468, 24.511], [5.422, 1.441, 20.865], [8.13, 8.35, 20.233], [9.208, 10.171, 20.39], [4.093, 3.23, 20.534], [1.926, 8.467, 24.511], [2.337, 1.981, 17.365], [6.85, 6.718, 22.701], [1.603, 10.216, 22.695], [1.398, 5.072, 19.078], [5.304, 10.27, 18.837], [0.195, 6.663, 18.846], [9.619, 4.971, 24.457], [9.322, 3.189, 20.4], [9.621, 8.467, 24.452], [8.326, 6.717, 24.084], [4.321, 3.224, 22.506], [9.573, 6.72, 22.496], [7.179, 4.968, 24.514], [3.071, 3.214, 24.09], [8.327, 10.217, 24.081], [5.738, 1.468, 22.989], [9.576, 10.219, 22.496], [3.073, 10.215, 24.087], [0.152, 8.501, 20.763], [6.71, 4.868, 19.195], [0.335, 3.219, 18.887], [4.116, 6.77, 20.364], [3.072, 6.714, 24.09], [5.739, 8.469, 22.989], [4.009, 10.18, 20.395], [7.924, 3.161, 18.841], [2.905, 4.847, 20.378], [1.44, 8.421, 19.102], [6.206, 1.878, 17.056], [5.424, 8.505, 20.743], [0.059, 8.654, 12.549], [1.592, 8.648, 15.806], [1.128, 8.554, 17.072], [9.928, 3.439, 13.169], [9.142, 10.418, 16.463], [8.643, 4.923, 16.117], [2.795, 8.29, 15.368], [2.969, 3.156, 17.067], [6.838, 6.846, 15.445], [4.08, 0.07, 16.346], [4.204, 6.275, 16.342], [2.421, 4.36, 17.408], [2.593, 10.158, 18.823], [6.844, 7.835, 16.333], [5.584, 3.112, 16.969], [5.67, 8.509, 16.788]]}, "structure_after_r2SCAN": {"cell_angstrom": [10.5, 10.5, 30.0], "elements": "O Si O O Si Si O O O O O Si O Si O Si O O Si O O O O Si Si O Si O Si O Si O O O Si Si O O Si O O O Si O Si O Si Si Si O O O Si Si O O O Si O O O O O O O Si O O O O O O O O O Hf Hf O O O O O O O O Hf O O O O O O O Hf O O O O O O Hf Hf O O O O Hf O Hf Hf O O O Hf Hf O O O O Hf O O O Hf O Hf O O O Hf Hf Hf O Hf O Hf O Hf Hf Hf Hf O O Hf O O O B O O Ra Ra O B O Ra Ra O O B B O", "tags": "100000110010011000101101101111001010101110010001001100001110001000001010212211122222122112221212211112211111122111121221112122222222221111221111111111111111111111", "positions_angstrom": [[8.56, 9.278, 9.869], [5.124, 1.172, 6.508], [5.323, 3.706, 8.846], [8.865, 1.651, 6.211], [7.66, 2.62, 6.73], [10.136, 1.412, 7.181], [7.839, 1.866, 12.766], [3.914, 0.244, 10.868], [8.237, 4.099, 6.477], [4.528, 6.225, 8.852], [0.406, 9.355, 15.034], [8.641, 9.618, 8.338], [7.549, 8.554, 5.486], [2.57, 0.541, 11.799], [2.709, 2.15, 12.064], [0.167, 6.698, 8.872], [8.772, 8.165, 7.636], [3.753, 8.69, 9.313], [2.963, 10.039, 9.692], [9.89, 0.076, 8.059], [9.602, 4.025, 10.648], [5.576, 3.616, 16.877], [0.75, 8.021, 8.076], [9.725, 7.357, 11.856], [0.535, 9.811, 13.491], [2.434, 0.303, 8.371], [7.384, 8.774, 10.851], [8.132, 7.715, 11.816], [2.163, 3.334, 11.072], [3.228, 4.118, 10.145], [5.025, 7.752, 8.896], [9.002, 6.321, 5.667], [6.33, 1.899, 10.564], [10.246, 2.674, 8.209], [9.184, 1.939, 13.72], [6.013, 2.256, 9.043], [10.09, 0.616, 13.258], [3.163, 4.462, 7.448], [10.008, 2.637, 9.854], [1.384, 4.462, 11.935], [7.086, 10.18, 11.597], [3.552, 1.296, 6.127], [1.809, 5.321, 7.146], [2.095, 10.318, 13.189], [9.44, 5.14, 6.696], [1.423, 5.681, 8.699], [2.34, 0.419, 6.762], [10.264, 4.437, 12.107], [8.935, 7.883, 6.027], [7.305, 10.165, 7.613], [1.651, 10.186, 10.69], [8.831, 1.986, 15.237], [4.047, 4.688, 8.84], [1.264, 8.144, 6.526], [5.156, 1.198, 8.146], [0.493, 4.634, 6.426], [6.169, 8.065, 10.034], [7.602, 1.221, 11.324], [8.968, 1.496, 10.416], [9.471, 5.82, 8.173], [0.996, 1.225, 6.356], [10.416, 8.448, 5.623], [9.808, 5.912, 12.61], [2.024, 6.709, 6.28], [6.22, 2.295, 6.018], [6.49, 9.203, 6.565], [7.465, 2.416, 8.334], [5.609, 8.139, 7.42], [10.333, 7.101, 10.374], [2.268, 9.375, 6.239], [1.065, 2.445, 10.27], [5.518, 10.246, 5.83], [3.567, 4.14, 24.236], [-0.563, 4.174, 20.593], [6.051, 9.389, 22.468], [7.526, 2.39, 23.855], [8.456, 5.866, 20.112], [4.564, 5.824, 18.619], [7.394, 4.126, 20.456], [0.801, 2.386, 22.47], [3.569, 7.638, 24.233], [6.048, 2.39, 22.473], [8.774, 2.398, 22.268], [3.569, 0.639, 24.233], [2.105, 7.637, 20.377], [4.936, 4.14, 22.763], [3.527, 9.391, 22.276], [7.31, 7.506, 16.656], [7.057, 9.521, 18.525], [0.802, 5.886, 22.472], [1.127, 0.634, 24.283], [8.821, 0.642, 24.222], [4.478, 2.384, 18.689], [-0.312, 4.137, 22.755], [-0.746, 9.55, 18.569], [6.381, 7.641, 24.284], [1.126, 4.134, 24.285], [7.406, 0.646, 20.428], [1.825, 5.982, 18.554], [2.139, 0.756, 20.185], [0.622, 0.539, 18.889], [-0.309, 7.635, 22.752], [3.523, 5.892, 22.277], [4.646, 4.133, 20.646], [7.057, 5.715, 18.531], [-0.56, 0.625, 20.62], [5.915, 0.679, 18.952], [3.555, 2.423, 16.262], [5.934, 7.648, 18.602], [-0.308, 0.636, 22.752], [6.382, 0.638, 24.283], [4.672, 0.658, 20.642], [7.37, 7.635, 20.163], [8.451, 9.398, 20.143], [3.335, 2.378, 20.293], [1.127, 7.638, 24.283], [1.762, 1.244, 17.306], [6.05, 5.889, 22.473], [0.804, 9.387, 22.466], [0.608, 4.263, 18.824], [4.573, 9.453, 18.651], [-0.736, 5.766, 18.526], [8.82, 4.142, 24.229], [8.574, 2.396, 20.16], [8.822, 7.638, 24.224], [7.527, 5.888, 23.856], [3.522, 2.395, 22.278], [8.774, 5.89, 22.267], [6.38, 4.139, 24.286], [2.272, 2.385, 23.862], [7.528, 9.388, 23.853], [4.939, 0.639, 22.761], [8.777, 9.39, 22.267], [2.274, 9.386, 23.859], [-0.608, 7.639, 20.498], [5.898, 4.106, 18.976], [-0.405, 2.39, 18.69], [3.257, 5.94, 20.118], [2.273, 5.885, 23.862], [4.94, 7.64, 22.761], [3.254, 9.326, 20.136], [7.154, 2.399, 18.681], [2.136, 3.986, 20.101], [0.617, 7.626, 18.798], [5.536, 1.125, 16.868], [4.646, 7.631, 20.509], [0.038, 8.548, 12.581], [0.936, 8.121, 15.681], [0.208, 7.732, 16.751], [9.91, 3.34, 13.23], [8.372, 9.902, 16.232], [8.031, 4.712, 16.054], [2.085, 7.66, 15.22], [2.307, 2.433, 16.913], [6.056, 6.178, 15.071], [3.482, -0.611, 16.15], [3.505, 5.477, 15.992], [1.662, 3.611, 17.147], [1.822, 9.307, 18.553], [6.153, 7.13, 16.007], [4.903, 2.382, 16.87], [5.027, 7.705, 16.642]]}, "run_times": ["melt and quench of 2 cells with the learned potential PET-MAD, 64 runs (162 atoms): 3,363 to 5,382 s each on 4 vCPUs (AMD EPYC).", "r²SCAN relaxation, 128 runs (162 atoms): 277 to 1,927 s each on 16 vCPUs (AMD EPYC, Intel Xeon).", "HSE06 single point, 4 runs (162 atoms): 402 to 919 s each on 16 vCPUs (AMD EPYC, Intel Xeon)."]}